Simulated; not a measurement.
{"formula": "Li2MgPuS4", "space_group": "P2/m", "property": "altermagnetism and spin splitting", "method": {"name": "r²SCAN", "program": "dft", "known_error": "Its classing of a given order agreed with a second analysis for all 137 antiferromagnets in our tests, so it is as sure as the calculated order and structure."}, "notes": ["These values belong to the calculated collinear order, which may well not be the real one, and another order would have others.", "The values leave out spin–orbit coupling.", "The remaining notes are on the crystal's structure and ground state.", "A partly filled 5f shell has several states in r²SCAN, and a calculation can end in one that is up to 0.1 eV per atom above the lowest, with another gap and another ranking of the magnetic orders.", "The moments on plutonium are the spins alone, without the orbital moment, which opposes the spin and is usually as large or larger. The real moments on plutonium, and their order, may be quite different, or they may vanish.", "r²SCAN puts the filled 5f levels of plutonium too high and the empty ones too low, so the real gap may be much wider than r²SCAN's.", "With spin–orbit coupling a gap in r²SCAN is usually too narrow, so it needn't be nearer the real one than the gap without.", "r²SCAN can choose the wrong magnetic order, or give one to a crystal that really has none."], "structure": {"cell": {"a": 6.478, "b": 3.866, "c": 6.48, "beta": 108.87}, "sites": [["Li", "1a", 0, 0, 0], ["Li", "1e", 0.5, 0.5, 0], ["Mg", "1f", 0, 0.5, 0.5], ["Pu", "1g", 0.5, 0, 0.5], ["S", "2m", 0.2411, 0, 0.7409], ["S", "2n", 0.2484, 0.5, 0.251]], "relaxed_in": "r²SCAN", "starting_structure": "a calculated one from the Alexandria database"}, "values": {"is_altermagnet": false, "largest_spin_moment_within_a_sphere_μB": 3.98}, "ground_state": {"method": "r²SCAN", "program": "dft", "energy_above_hull_meV_per_atom": 12, "magnetic_order": "antiferromagnetic"}, "notes_on_the_results": {"notes": ["In the calculated order, spins are opposed in all of the Pu–Pu pairs at 3.87 Å. The real crystal's pattern can be another.", "It isn't an altermagnet, since a translation takes one spin's atoms to the other's, which makes the two spins' bands the same at every k-point. None of the orders that were searched is one."]}}